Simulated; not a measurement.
{"formula": "Na3P", "space_group": "P6_3/mmc", "property": "Bader charges", "method": {"name": "r²SCAN, with Bader's analysis of the density", "program": "our DFT code", "known_error": "In our tests on over 100 crystals, our DFT code's and VASP's mean charges of an element differed by 0.01 e in the median, and by about 0.3 e at most, in perchlorates, where our DFT code's match a calculation with all the electrons."}, "notes": ["A Bader charge is not an oxidation state: in a salt it's usually smaller, and in an alloy it also counts how the atoms share the space.", "Our own script averages the atoms' charges, and gives any maximum of the density on a bond between two like atoms of a non-metal or metalloid to those atoms."], "structure": {"cell": {"a": 4.928, "c": 8.775}, "sites": [["Na", "2b", 0, 0, 0.25], ["Na", "4f", "1/3", "2/3", 0.5804], ["P", "2c", "1/3", "2/3", 0.25]], "relaxed_in": "r²SCAN", "starting_structure": "a measured one from the Crystallography Open Database"}, "values": {"mean_charges_e": {"Na": 0.77, "P": -2.32}, "mean_basin_volumes_Å3": {"Na": 11.3, "P": 58.3}}, "ground_state": {"method": "r²SCAN", "program": "our DFT code", "energy_above_hull_meV_per_atom": 0, "magnetic_order": "none"}, "notes_on_the_results": {"notes": ["The remaining notes are on the crystal's structure and ground state.", "At its size, the gap in r²SCAN is typically 20 to 40% too narrow, by our tests, and can be under half the real one."]}, "run_times": {"this_property": ["Our DFT code, r²SCAN single point with Bader charges (8 atoms, 320 k-points): 6 s on 4 vCPUs (AMD EPYC)."]}}